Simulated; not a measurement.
{"formula": "CaEuCr2O6", "space_group": "Pmn2_1", "property": "relaxed structure and formation energy", "method": {"name": "r²SCAN+U (U = 1 eV on Cr)", "program": "dft", "known_error": "On oxides and halides with a U in our tests, it missed measured formation enthalpies by 0.03 eV per atom and volumes by 1% on average. Its competing phases and elements may have used any of our builds. Put on one zero, their energies agreed within 0.13 meV per atom in nine of ten, but about one magnetic run in fifty ended in another state."}, "notes": ["A learned potential took the relaxation's first steps, and DFT finished it. No distortion of lower symmetry was looked for, except any that an order of spins or orbitals brings, so the crystal may be unstable against one.", "The hull is built from a list of measured and predicted phases of these elements, in the same method. Most of those were relaxed by a learned potential and then loosely by DFT, which in a few left the potential's cell as it was.", "The energies of the metals with a U, and of O₂, F₂ and Cl₂, each have a shift that is fitted to measured formation enthalpies.", "The states at the Fermi level are averaged over about 0.1 eV.", "A label such as O1 counts that element's sites, in the structure's order.", "Our list of phases has no other structure of this formula, so none was compared.", "r²SCAN can make the volume of a compound of divalent Eu 5% too small. It also binds trivalent Eu too weakly, by about 0.6 eV for each Eu atom beyond its usual error, in our test against measurement.", "r²SCAN+U can choose the wrong magnetic order, or give one to a crystal that really has none."], "caution": "Some of these results are doubtful; see the notes after them.", "structure": {"cell": {"a": 7.544, "b": 5.399, "c": 5.327}, "sites": [["Ca", "2a", 0, 0.2073, 0], ["Eu", "2a", 0, 0.7119, 0.4872], ["Cr", "4b", 0.2493, 0.2493, 0.4929], ["O", "2a", 0, 0.2672, 0.5654], ["O", "2a", 0, 0.7685, 0.9184], ["O", "4b", 0.2133, 0.4545, 0.1958], ["O", "4b", 0.2116, 0.9543, 0.2872]], "relaxed_in": "r²SCAN+U (U = 1 eV on Cr)", "before_relaxation": {"source": "a guess, made by putting other elements into a known structure and scaling its cell", "space_group": "Pmn2_1", "cell": {"a": 7.537, "b": 5.433, "c": 5.368}, "sites": [["Ca", "2a", 0, 0.2076, 0], ["Eu", "2a", 0, 0.7177, 0.4818], ["Cr", "4b", 0.2494, 0.2499, 0.4893], ["O", "2a", 0, 0.2675, 0.5705], ["O", "2a", 0, 0.7708, 0.9175], ["O", "4b", 0.2084, 0.4615, 0.2013], ["O", "4b", 0.2115, 0.9661, 0.2726]]}}, "values": {"formation_energy_eV_per_atom": -2.761, "energy_above_hull_meV_per_atom": 21, "band_gap_eV": 0.0, "states_at_fermi_level_per_eV_per_atom": 0.41, "unenhanced_sommerfeld_coefficient_mJ_per_K2_per_mol_of_atoms": 0.97, "density_g_per_cm3": 6.0, "volume_Å3_per_atom": 10.85, "magnetic_order": "ferromagnetic", "kind_of_order_is_decided_in_this_method": false, "net_moment_μB_per_formula_unit": 11.0, "dimensions_of_bonding": 3, "is_polar": true, "nearest_neighbours_Å": {"Cr–O": 1.92, "Eu–O": 2.32, "Ca–O": 2.34}, "neighbours": {"Ca": "10 O (8 at 2.34 to 2.60 and 2 at 3.03 to 3.06 Å) [2 more O at 3.26 Å]", "Eu": "10 O (8 at 2.32 to 2.63 and 2 at 3.03 to 3.05 Å) [2 more O at 3.25 Å]", "Cr": "6 O (1 at 1.92, 2 at 1.94 and 3 at 1.95 Å) [CrO₆ octahedron]", "O1": "2 Cr at 1.92 Å (156° apart), 1 Ca at 2.34 Å and 2 Eu at 2.44 and 3.03 Å", "O2": "2 Cr at 1.94 Å (156° apart), 1 Eu at 2.32 Å and 2 Ca at 2.41 and 3.06 Å", "O3": "2 Cr at 1.95 Å (153° apart), 1 Ca at 2.34 Å and 2 Eu at 2.59 and 2.63 Å", "O4": "2 Cr at 1.94 and 1.95 Å (153° apart), 1 Eu at 2.32 Å and 2 Ca at 2.60 Å"}, "shortest_distances_of_other_pairs_Å": {"Ca–Cr": 3.11, "Eu–Cr": 3.13, "Ca–Eu": 3.73, "Cr–Cr": 3.76}, "lowest_mixture_of_other_formulas": [{"formula": "EuCrO3", "space_group": "Pnma", "share_of_atoms": 0.5, "formation_energy_eV_per_atom": -2.88, "structure_is_from": "the Materials Project"}, {"formula": "CaCr2O4", "space_group": "Pnma", "share_of_atoms": 0.233, "formation_energy_eV_per_atom": -2.708, "structure_is_from": "the Materials Project"}, {"formula": "CaCrO4", "space_group": "I4_1/amd", "share_of_atoms": 0.2, "formation_energy_eV_per_atom": -2.456, "structure_is_from": "the Materials Project"}, {"formula": "CaO", "space_group": "Fm-3m", "share_of_atoms": 0.067, "formation_energy_eV_per_atom": -3.293, "structure_is_from": "the Materials Project"}], "energy_above_that_mixture_meV_per_atom": 21}, "notes_on_the_results": {"notes": ["Through its 10 O, Ca shares faces with 2 Eu and 4 Cr, edges with 4 Eu and 4 Cr, and corners with 8 Ca. Through its 10 O, Eu shares faces with 2 Ca and 4 Cr, edges with 4 Ca and 4 Cr, and corners with 8 Eu. Through its 6 O, Cr shares faces with 2 Ca and 2 Eu, edges with 2 Ca and 2 Eu, and corners with 6 Cr (Cr–O–Cr 153 to 156°).", "The formation energy is relative to fcc Ca, distorted bcc Eu (antiferromagnetic in r²SCAN), Cr's fitted energy and O₂'s fitted energy.", "Its Eu has a moment of about 6 μB, which marks it as trivalent, or nearly so. The real trivalent ion has no moment in its ground state, since its orbital moment, which is left out here, cancels its spin. r²SCAN+U also puts its one empty majority-spin 4f level at or just above the Fermi level, which closes any real gap or makes it far too narrow.", "The magnetic order is undecided, since the lowest states are too close to rank with confidence.", "Occupations of the d shells' natural orbitals, out of 1 for each spin, with U = 1 eV on Cr: Cr, majority 0.96, 0.94, 0.73, 0.36, 0.35 and minority 0.28 × 2, 0.14, 0.13, 0.12.", "The electrons with a U may settle in several states, and this is the lowest that a search found in this cell.", "It has no gap, as the valence and conduction bands overlap, by at least 0.44 eV. r²SCAN puts europium's filled 4f states too high, which often closes a gap, and then makes its magnetic order unreliable. In that functional the crystal's electrons nearly fill whole bands, so the real one may well be a semiconductor."]}, "run_times": {"relaxation_and_ground_state": ["The learned potential PET-OMat, first guess at the structure, which DFT may not use (20 atoms): 7 s on 4 vCPUs (Intel Xeon).", "r²SCAN+U single point, 12 runs (20 atoms, spin-polarised): from 24 s (24 k-points, light settings) to 64 s (36 k-points) on 4 vCPUs (Intel Xeon), summing to 7.8 min.", "r²SCAN+U single point, 21 runs (spin-polarised): from 20 s (20 atoms, 144 k-points, light settings) to 2.9 min (20 atoms, 420 k-points) on 16 vCPUs, summing to 22 min.", "r²SCAN+U search for the lowest filling of the orbitals, 2 runs (20 atoms, 18 k-points, spin-polarised, light settings): 68 s to 8.1 min each on 4 vCPUs (Intel Xeon).", "r²SCAN+U relaxation, 3 runs (20 atoms, 200 k-points, spin-polarised): from 64 s to 3.6 min (both of those: 6 steps) on 16 vCPUs (Intel Xeon), summing to 6.0 min.", "r²SCAN+U single point with band energies, 2 runs (20 atoms, 420 k-points, spin-polarised): 59 s (bands at 4 k-points) and 2.2 min (bands at 205 k-points) on 16 vCPUs (Intel Xeon).", "Together these used 9.4 vCPU-hours."]}}